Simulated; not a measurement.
{"formula": "Ca5GeSe6", "space_group": "C2/m", "property": "lattice thermal conductivity", "of": {"temperature_K": 300}, "method": {"name": "the phonons' Boltzmann equation with three-phonon, four-phonon and isotope scattering, and wave-like tunnelling between branches, on forces from r²SCAN+rVV10", "program": "The DFT code, phono3py 4.13 and FourPhonon 1.3, with our own scripts for the force constants", "known_error": "In our tests near 300 K, some in PBEsol, crystals that were too anharmonic for this method or had imaginary modes came out at 0.3 to 4 times the measured value."}, "notes": ["The crystal is taken as perfectly ordered, and any mixing of its elements on one kind of site, as in a solid solution, would usually lower the conductivity, and greatly if their masses differ widely.", "An element's sites are numbered in the order in which the structure lists them.", "Wavevectors q are in the reciprocal axes of the conventional cell. After ≡ comes the shortest equivalent one.", "The remaining notes are on the crystal's structure and ground state.", "The gap in r²SCAN+rVV10 is typically 20 to 30% too narrow, by our tests."], "caution": "Some of these results are doubtful; see the notes after them.", "values": {"conductivity_W_per_m_K": null}, "structure": {"cell": {"a": 7.191, "b": 12.453, "c": 7.19, "beta": 109.47}, "sites": [["Ca", "2a", 0, 0, 0], ["Ca", "4g", 0, 0.3338, 0], ["Ca", "4h", 0, 0.1667, 0.5], ["Ge", "2d", 0, 0.5, 0.5], ["Se", "4i", 0.2543, 0, 0.7459], ["Se", "8j", 0.2461, 0.3361, 0.7469]], "relaxed_in": "r²SCAN+rVV10", "starting_structure": "a calculated one from the Alexandria database"}, "ground_state": {"method": "r²SCAN+rVV10", "program": "dft", "energy_above_hull_meV_per_atom": 40, "magnetic_order": "none"}, "notes_on_the_results": {"notes": ["The conductivity isn't settled, since at 300 K the calculated widths of its phonons are on average 8.4% of their frequencies, and we trust this perturbation theory only up to 8%. Without four-phonon scattering, whose calculated rates are unsure once they are so high, the mean width would be 4.6%. The fitted force constants give no imaginary phonon.", "The solution itself came to 2.36 W/(m K), as a mean over directions. That and the figures below may be far off, and count as no values. In our tests, crystals that were too anharmonic mostly came out at 0.4 to 0.9 times their measured conductivities, but CuI at 4 times. The force constants were fitted to the forces in 118 randomly displaced supercells, with Born charges found by perturbation theory with r²SCAN.", "By direction, the solution came to 2.39 W/(m K) along a, 2.35 along b and 2.44 along c, and its principal values are 2.24, 2.35 and 2.50. The lowest lies 30° from the normal to b and c.", "The heat capacity is 1.57 MJ/(m³ K). In displacements as large as classical thermal motion's, the cubic forces are 20% of the harmonic ones. The strongest bonds set that figure, which says little of a loosely held atom. Over all the modes, most of which carry little heat, the phonons' widths are on average 8.4% of their frequencies, and would be 4.6% without four-phonon scattering. Four-phonon collisions make 24% of the scattering of those that carry the heat.", "Half of the heat is carried by phonons below 78 cm⁻¹, and nine tenths below 155, in a spectrum that reaches 265. Half is carried by free paths of over 9.0 nm, in modes that hold 1.8% of the heat capacity. Half is carried by phonons that are faster than 2.4 km/s, and half by those that live longer than 4.5 ps. These medians follow whichever modes still carry the heat, so more scattering can raise them.", "By frequency, in steps of 25 cm⁻¹ from zero, the shares of the heat are 17, 30, 3, 22, 13, 5, 2, 2 and 3%, with 4% above 225. By branch, counted from the lowest at each wavevector, the first 6 carry 30, 11, 7, 1, 2 and 4%, and the other 30 together 45%.", "These are the 8 modes with the largest shares of the heat on this mesh of 810 wavevectors, each with its number of equivalent wavevectors, its frequency, speed and lifetime, and their joint share: branch 1 at q = (0, 1/5, 0), ×2, 14 cm⁻¹, 2.5 km/s, 160 ps, 3.4%; branch 1 at q = (1/9, 1/5, 0), ×4, 20 cm⁻¹, 2.6 km/s, 66 ps, 2.4%; branch 1 at q = (1/9, 0, −1/9), ×2, 16 cm⁻¹, 2.5 km/s, 110 ps, 2.3%; branch 1 at q = (0, 1/5, 1/9), ×4, 20 cm⁻¹, 2.6 km/s, 54 ps, 2.0%; branch 3 at q = (0, 0, 1/9), ×2, 26 cm⁻¹, 4.7 km/s, 25 ps, 1.8%; branch 2 at q = (1/9, 0, −1/9), ×2, 17 cm⁻¹, 2.6 km/s, 74 ps, 1.6%; branch 3 at q = (1/9, 0, 0), ×2, 26 cm⁻¹, 4.7 km/s, 22 ps, 1.6%; branch 1 at q = (2/9, 1/5, −1/9), ×4, 30 cm⁻¹, 2.5 km/s, 52 ps, 1.4%. The modes nearest Γ also stand for the longer waves that the mesh misses, so their shares, and those of the lowest frequencies, depend on the mesh. The four-phonon rates are sampled at random, so the lifetime and share of a mode that is scattered mostly that way can be far off.", "It would be 48% higher without four-phonon scattering, 1% higher with one isotope of each element, and the same by relaxation times, which treat every collision as resisting the flow. The rise without four-phonon scattering is more than those collisions' share suggests, partly since it rests on modes with little other scattering, which are sampled coarsely. Tunnelling between modes gives 20% of it, or 0.46 W/(m K), which is left out of the shares of the heat above. Our own correction for the longest sound waves, which phono3py's mesh samples poorly, gives 8% of the conductivity. In grains of 100 nm, whose walls scatter every phonon, it is 1.89 W/(m K), or 80% as much. That includes 0.46 W/(m K) of tunnelling, which was calculated again with the walls' scattering added to the modes' widths. Of the heat in those grains, tunnelling aside, half is carried below 92 cm⁻¹ and nine tenths below 186, and the lowest three branches carry 34%. With tunnelling, the conductivity within such a grain is 1.94 W/(m K) along a, 1.81 along b and 1.97 along c. Tunnelling isn't calculated again for the mean values without four-phonon scattering and with one isotope of each element, but is held at 0.46 W/(m K).", "By the fitted force constants, the lowest optical mode at Γ is 54 cm⁻¹, with 62% of its kinetic energy on Ge and 32% on Se (31% on Se2); and the lowest mode of the waves that double the cell, at the zone-boundary point q = (1, 0, 0) ≡ (0, 1, 0), is 49 cm⁻¹, with 69% of its kinetic energy on Ge and 21% on Se (15% on Se2). A mode can be low because its atoms are heavy, so these shares needn't show which atom is held most loosely.", "At 300 K its phonons are strongly damped. Heat then also shifts their frequencies, which is left out, and can change the value by a third or more. This cell is nearly made up of copies of a smaller one, whose branches it folds together, so tunnelling's share isn't settled. In our test, on structures that a learned potential relaxed and with its forces, practically pure MgO, Si and AlN in cells of 16 to 64 atoms got 11 to 25% less conductivity than in their own cells, and up to 22% of it counted as tunnelling, against under 1%.", "A separate calculation of its harmonic spectrum, by frozen waves, found no imaginary mode at its own wavevectors."]}, "run_times": {"this_property": ["Drawing of randomly displaced supercells: 2 s on 4 vCPUs (AMD EPYC).", "r²SCAN+rVV10 single point, 122 runs: from 9 s (36 atoms, 2×2×2 k-mesh) to 39 s (60 atoms, 12 k-points) on 16 vCPUs, summing to 34 min.", "r²SCAN DFPT permittivity and Born charges with their ground state (12 atoms, 60 k-points, further k-points of its own for the field's response): 19 s on 16 vCPUs (AMD EPYC).", "phono3py and FourPhonon, phonon Boltzmann transport with three-phonon scattering and randomly sampled four-phonon processes, after a fit of force constants to given forces (12 atoms, 810 three-phonon q-points): 6.4 min on 16 vCPUs (AMD EPYC).", "Together these used 11 vCPU-hours."]}}